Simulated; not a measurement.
{"material": "A free film of wurtzite (P6₃mc) ZnO with (11-20) faces, 10 layers of cations thick, at its crystal's own lattice, with 1 × (O replaced by 2 F) on each face of the cell", "series": ["A free film of wurtzite (P6₃mc) ZnO with (11-20) faces, 10 layers of cations thick, at its crystal's own lattice, with both faces ended alike. What changes is the ending."], "method": "Plane-wave PAW DFT in VASP 6.6.1, with static nuclei and a 600 eV cutoff, on a neutral periodic film of Zn20O18F4 with 14 Å of vacuum and a dipole correction. It was cut from the crystal's r²SCAN+rVV10 structure (indexed on a cell of 3.231, 3.231 and 5.200 Å at 90.0°, 90.0° and 120.0°), with a face of 5.200 × 5.596 Å at 90.0°. Energies are on a 2×3 k-mesh that is shifted off Γ. Levels are on a 4×4 one with Γ, which can miss a band's edge, and so are HSE06's energies, as differences from r²SCAN+rVV10's. One-shot HSE06 is HSE06's energy and levels on r²SCAN+rVV10's orbitals, without self-consistency. There is no vibrational energy, substrate or electrode. The learned potential PET-MAD, with an electrostatic term of ours, relaxed 572 arrangements of a face on 2 cuts of the crystal, with the inside held, and then 56 whole films. With its steps, r²SCAN+rVV10 relaxed 4 structures, and this is the lowest that keeps the phase. The others ended +0.46, +0.55 and +0.58 eV from it. No larger cell was searched, and no other phase unless the film fell into it. Every atom was free, with no symmetry. The other functionals' values are single points on that structure and on its crystal's. By our own marks, a film keeps its phase if at most a twentieth of its middle layers' bonds break, as few are new, and as vectors they lie within 0.28 Å of the crystal's on average. A bond that moves by over 1.2 Å counts as broken.", "known_errors": ["We have no measured energy for this sort of ending.", "The crystals' ionisation energies in HSE06, one-shot or self-consistent, against 9 from photoemission on oxides and GaN: 7% off on average (our mark is 10%), and 3 are too large in size; the changes between them are 71% off (mark 50%), and 24 of 27 go the right way. This missed our marks.", "A search with twice the effort, from another seed, found a lower form, by over 0.02 J/m², in 3 of 34 films with an ending or moved ions that keep their phase. The largest gain was 0.09 J/m², or 8% of their mean surface energy.", "The records give the forms so found, but a film with no such start may have missed as much.", "In PBEsol, Quantum ESPRESSO's energies for each area differ from VASP's by 1.1% on average, in 82 of our bare films.", "On average over the 27 of our bare ZnO films that had both, one-shot HSE06 differs from self-consistent HSE06 by 0.4% in the energy for each area, +0.32 eV (+5.0%) in the ionisation energy and +0.09 eV (+3.4%) in the gap."], "doubts": ["It was cut through a plane of cations, which left at least one face grooved or stepped, with its outer plane only partly filled. Its layers here are equal groups of cations in order of their heights as cut, and one may span two planes."], "thickness_at_the_crystal's_density_nm": 1.62, "r²SCAN+rVV10_phase": "Of the 48 bonds that its middle has as cut, it has broken 0, and it has made 0 new. As vectors they lie 0.03 Å from the crystal's. The coordination there is 4.0. So it keeps its phase.", "energies": {"about": "The film's energy over that of its crystal and the gases, for the area of its two faces, so it's their mean. The cell takes up 4 HF and gives off 2 H2O, as free molecules at 0 K.", "surface_energy_J_per_m2": {"r²SCAN+rVV10": 0.539, "r²SCAN": 0.376, "PBEsol": 0.418, "LDA": 0.499, "one-shot HSE06": 0.307, "spread_as_percent_of_the_main_value": 43}, "the_compound's_usual_phase": "wurtzite (P6₃mc)", "the_film's_energy_over_that_phase's_crystal_and_the_gases_meV_per_cation": {"r²SCAN+rVV10": 97.9, "r²SCAN": 68.2, "PBEsol": 75.9, "LDA": 90.6, "one-shot HSE06": 55.7}, "coverage": "3.44 × (O replaced by 2 F) per nm²", "energy_of_the_change_from_the_bare_film_eV": {"for": "each (O replaced by 2 F)", "r²SCAN+rVV10": -1.472, "r²SCAN": -1.434, "PBEsol": -1.142, "LDA": -1.307, "one-shot HSE06": -1.331, "methods_agree_on_the_sign": "yes"}}, "r²SCAN+rVV10_stress": {"about": "The film's stress beyond its crystal's, as the mean of its two faces. It's positive where a face would shrink, and x is along the cell's first axis.", "surface_stress_N_per_m": {"xx": -0.34, "yy": -0.38, "xy": 0.0}}, "r²SCAN+rVV10_polarisation": {"cations'_mean_shift_against_the_anions_along_x_y_and_the_normal_A": {"in_the_crystal": [0.624, 0.0, 0.0], "in_the_film's_middle": [0.622, 0.0, 0.0]}, "about_that_shift": "The film's is the crystal's, plus the mean change in each middle cation's offset from the centre of the 5 anions that are its nearest in the unstrained crystal.", "that_shift_in_the_middle_along_the_crystal's_as_percent_of_it": 100}, "levels_eV": {"the_top's_vacuum_over_the_bottom's": {"r²SCAN+rVV10": 0.0, "r²SCAN": 0.0, "PBEsol": 0.0, "LDA": 0.0}, "about_the_edges": "Against the vacuum beside each face. The film's own edges are its last filled and first empty levels, wherever in the film they lie. The crystal's edges are those of the bulk, placed by the mean potential at the middle layers' cations, so they leave out surface states and confinement.", "the_film's_own_edges": {"r²SCAN+rVV10": {"top": {"ionisation_energy": 6.34, "electron_affinity": 4.91}, "bottom": {"ionisation_energy": 6.33, "electron_affinity": 4.9}, "gap": 1.43}, "one-shot HSE06": {"top": {"ionisation_energy": 7.39, "electron_affinity": 4.62}, "bottom": {"ionisation_energy": 7.39, "electron_affinity": 4.61}, "gap": 2.78}}, "the_crystal's_edges": {"r²SCAN+rVV10": {"top": {"ionisation_energy": 6.34, "electron_affinity": 5.15}, "bottom": {"ionisation_energy": 6.33, "electron_affinity": 5.15}, "gap": 1.19}, "one-shot HSE06": {"top": {"ionisation_energy": 7.4, "electron_affinity": 4.82}, "bottom": {"ionisation_energy": 7.39, "electron_affinity": 4.81}, "gap": 2.58}}, "change_in_the_crystal's_ionisation_energy_from_the_bare_film_as_the_faces'_mean": {"r²SCAN+rVV10": 0.09, "one-shot HSE06": 0.09, "methods_agree_on_the_sign": "yes"}}, "r²SCAN+rVV10_structure": {"about": "Coordinations are Hoppe's effective ones, with their weighted bond lengths. An anion's charge is Bader's, with its hydrogens'. A face's anions are those down to 1.2 Å under its outer layer of cations.", "space_group_within_0.05_A": "P2_1", "its_cut_leaves_two_like_faces": true, "the_crystal": {"coordination": 4.0, "bond_A": 1.969, "bader_charge_e": 1.27, "anions": ["2 O on 4 cations at 1.97 Å, -1.27 e"]}, "layers_of_cations_from_the_top": {"coordination": [3.5, 3.9, 4.0, 4.0, 4.0, 4.0, 4.0, 4.0, 3.9, 3.5], "bond_A": [1.913, 1.96, 1.965, 1.971, 1.969, 1.969, 1.971, 1.965, 1.96, 1.913], "bader_charge_e": [1.33, 1.28, 1.27, 1.27, 1.27, 1.27, 1.27, 1.27, 1.28, 1.33]}, "each_face's_anions_and_any_foreign_ones_inside": {"top": ["2 F on 2 cations at 1.93 Å, -0.73 e", "1 O on 3 cations at 1.89 Å, -1.23 e", "1 O on 4 cations at 1.96 Å, -1.25 e"], "bottom": ["2 F on 2 cations at 1.93 Å, -0.73 e", "1 O on 3 cations at 1.89 Å, -1.23 e", "1 O on 4 cations at 1.96 Å, -1.25 e"]}, "cell_A": [[5.2, 0.0, 0.0], [0.0, 5.596, 0.0], [0.0, 0.0, 30.2]], "fractional_positions": {"F": "0.3691 0.3130 0.7679; 0.9006 0.7019 0.7677; 0.4004 0.2983 0.2324; 0.8688 0.6872 0.2321", "Zn": "0.0287 0.4005 0.7570; 0.5035 0.1542 0.7134; 0.0077 0.8665 0.7115; 0.4940 0.6718 0.6621; 0.9988 0.3484 0.6584; 0.4933 0.1674 0.6076; 0.9972 0.8373 0.6068; 0.4954 0.6669 0.5536; 0.9956 0.3355 0.5533; 0.4951 0.1660 0.5002; 0.9951 0.8340 0.4998; 0.4954 0.6645 0.4468; 0.9953 0.3330 0.4464; 0.4971 0.1627 0.3932; 0.9933 0.8326 0.3924; 0.4986 0.6518 0.3416; 0.9940 0.3282 0.3380; 0.5076 0.1338 0.2885; 0.0033 0.8457 0.2866; 0.5283 0.5999 0.2429", "O": "0.8766 0.1948 0.7152; 0.3697 0.8418 0.7122; 0.8748 0.6786 0.6613; 0.3765 0.3369 0.6612; 0.8744 0.1711 0.6073; 0.3759 0.8341 0.6066; 0.3752 0.3333 0.5537; 0.8756 0.6687 0.5536; 0.8750 0.1673 0.5002; 0.3750 0.8326 0.4998; 0.3755 0.3312 0.4464; 0.8751 0.6667 0.4464; 0.8758 0.1658 0.3935; 0.3743 0.8289 0.3927; 0.8764 0.6631 0.3388; 0.3748 0.3215 0.3387; 0.8697 0.1581 0.2879; 0.3765 0.8054 0.2848"}}, "notes_on_the_results": {"doubts": ["It lies on another cut of the crystal than the one that breaks the fewest bonds, on which it ended higher or left its phase. Like films may lie on either cut, and a difference between them can be mainly due to that.", "The bare film that its change counts from lies on another cut of the crystal, so that change includes rearranging the film from one cut to the other."]}, "run_times": ["a crystal's r²SCAN+rVV10 relaxation in VASP, with steps from PET-MAD (4 atoms): 283 s on 8 vCPUs (AMD EPYC).", "a search of the faces with the learned potential PET-MAD, 6 runs (40 to 42 atoms): 52 to 261 s each on 16 vCPUs (AMD EPYC, Intel Xeon).", "a film's r²SCAN+rVV10 relaxation in VASP, with steps from PET-MAD, 5 runs (40 to 42 atoms): 1,117 to 2,385 s each on 16 vCPUs (AMD EPYC, Intel Xeon).", "relaxations with the learned potential PET-MAD, 2 runs (42 atoms): 24 to 38 s each on 8 vCPUs (AMD EPYC).", "a film's single points in VASP, in r²SCAN+rVV10, r²SCAN, PBEsol and the LDA, with Bader's charges by critic2, 2 runs (40 to 42 atoms): 843 to 1,008 s each on 16 vCPUs (Intel Xeon).", "a film's one-shot HSE06 single point in VASP, after one in r²SCAN+rVV10 (42 atoms): 1,072 s on 32 vCPUs (Intel Xeon).", "a crystal's single points in VASP, in r²SCAN+rVV10, r²SCAN, PBEsol and the LDA, with Bader's charges by critic2, 2 runs (4 atoms): 226 to 258 s each on 8 vCPUs (AMD EPYC, Intel Xeon).", "a crystal's one-shot HSE06 single point in VASP, after one in r²SCAN+rVV10, 2 runs (4 atoms): 329 to 370 s each on 8 vCPUs (AMD EPYC, Intel Xeon).", "a film's one-shot HSE06 single point in VASP, after one in r²SCAN+rVV10 (40 atoms): 1,879 s on 16 vCPUs (AMD EPYC).", "a molecule's r²SCAN+rVV10 relaxation in VASP, and its single points in the other functionals, 2 runs (2 to 3 atoms): 457 to 496 s each on 16 vCPUs (AMD EPYC)."]}